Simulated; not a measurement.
{"formula": "C16H8F6O2", "space_group": "P2_1/c", "property": "spin–orbit splittings at the band edges", "method": {"name": "r²SCAN with spin–orbit coupling", "program": "dft", "known_error": "In our tests on 11 semiconductors with no atom heavier than tellurium, r²SCAN's split-off energies were typically 5% under the measured ones (in Carrier and Wei, arXiv:cond-mat/0403409), while its gaps are usually too narrow, and its spin splittings have had only one test against measurement (Sakano et al., arXiv:1205.3005)."}, "notes": ["The bands, and so the gap, were made self-consistent with spin–orbit coupling, with no atom moved.", "The crystal has an inversion, which with time reversal keeps every level twofold, so no band's spins are split.", "Coordinates of k are in the reciprocal axes of the conventional cell.", "The remaining notes are on the crystal's structure and ground state.", "In a crystal of molecules, the gap in r²SCAN+rVV10 was typically 35 to 45% narrower than by G₀W₀ in our tests."], "structure": {"cell": {"a": 13.538, "b": 4.847, "c": 10.651, "beta": 112.31}, "sites": [["C", "4e", 0.0368, 0.0803, 0.0238], ["C", "4e", 0.114, 0.0408, 0.6801], ["C", "4e", 0.1199, 0.2284, 0.5823], ["C", "4e", 0.1949, 0.6505, 0.2395], ["C", "4e", 0.2082, 0.215, 0.5444], ["C", "4e", 0.2813, 0.662, 0.2004], ["C", "4e", 0.2872, 0.0199, 0.6019], ["C", "4e", 0.3814, 0.0071, 0.561], ["H", "4e", 0.0175, 0.6145, 0.2568], ["H", "4e", 0.1887, 0.7068, 0.8148], ["H", "4e", 0.2136, 0.1423, 0.9692], ["H", "4e", 0.3438, 0.6877, 0.746], ["O", "4e", 0.0268, 0.0564, 0.7129], ["F", "4e", 0.3621, 0.1343, 0.4413], ["F", "4e", 0.4091, 0.7449, 0.5478], ["F", "4e", 0.4684, 0.1293, 0.6529]], "relaxed_in": "r²SCAN+rVV10", "starting_structure": "a measured one from the Crystallography Open Database"}, "values": {"r²SCAN_gap_without_the_coupling_eV": 2.45, "r²SCAN_gap_with_the_coupling_eV": 2.45, "valence_top_at": "near k = (0.17, 0.5, −0.5)", "conduction_bottom_at": "zone-boundary point k = (0.5, 0, 0)", "valence_spin_splitting_meV": 0, "valence_spin_splitting_coefficient_α_eV_Å": 0, "conduction_spin_splitting_meV": 0, "conduction_spin_splitting_coefficient_α_eV_Å": 0}, "ground_state": {"method": "r²SCAN+rVV10", "program": "dft", "energy_above_hull_meV_per_atom": 293, "magnetic_order": "none"}, "notes_on_the_results": {"notes": ["Without the coupling, neither edge is a threefold level that lies clear of the other bands, so no split-off energy is given.", "The remaining notes are on the crystal's structure and ground state.", "Its volume ends 5% smaller than in the measured structure from which it began. The calculation leaves out thermal and zero-point expansion."]}, "run_times": {"this_property": ["r²SCAN single point, 2 runs (64 atoms): 8 s (18 k-points) and 32 s (60 k-points) on 16 vCPUs.", "r²SCAN single point with band energies, 4 runs (64 atoms, 18 k-points): from 15 s (bands at 6 k-points) to 46 s (bands at 62 k-points) on 16 vCPUs (Intel Xeon), summing to 1.9 min.", "r²SCAN+SOC single point with band energies (64 atoms, 18 k-points, with a search for the band edges over many further k-points): 44 s on 16 vCPUs (Intel Xeon).", "Together these used 53 vCPU-minutes."]}}